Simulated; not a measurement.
{"formula": "SrAgZn2Al", "space_group": "Imm2", "property": "orbital make-up of the electronic states", "method": {"name": "r²SCAN, with Löwdin's projections of the states", "program": "our DFT code", "known_error": "In our tests on 61 crystals, our DFT code and VASP agreed within 0.05 eV on a centre and 1 point on a share nine times in ten, but another choice of orbitals often changes a share by 10 to 60% of itself, and typically moves a centre by 0.1 eV, or by 0.3 for an early metal's d and 0.7 for a metal's p."}, "notes": ["Our DFT code projects the states on free atoms' orbitals, made orthogonal by Löwdin's method, and our own script averages over energy, so counts and shares are approximate.", "A shell's centre is the mean energy of the middle 80% of its filled states, over all its element's atoms, and its marks are the means around their 10% and 90% points. Its count includes its share of the bonds, so a formally empty shell has one too.", "In our tests against measurement (in arXiv:1505.05245 and arXiv:2007.11150), r²SCAN put the d states of Zn and Cd 1.6 to 3.2 eV too high.", "Energies are from the Fermi level, and states are counted down to −12 eV, or −17 for Zn 3d and Al 3p. A shell may have gaps between its marks, so its centre is a mean and needn't be a level. Weight in a distant band can pull a mark far out, and the centre too.", "Densities of states are of both spins, and are converged to about 5%, except beside narrow peaks and in dips. Those at the Fermi level are averaged over about 0.1 eV, so beside a steep edge they take in its tail.", "The rest of the states lies in shells that aren't named, such as most elements' outer s, or in no orbital, as between the atoms. Most metals' empty p shells aren't projected on, so their neighbours' counts and shares take in part of that weight.", "The empty d shell of Sr is projected on for the shares, and not for the counts.", "The d shell of Sr is wide enough to take in part of the neighbours' states, so its weight at the Fermi level can be too high."], "structure": {"cell": {"a": 4.355, "b": 4.351, "c": 11.143}, "sites": [["Sr", "2a", 0, 0, 0], ["Ag", "2a", 0, 0, 0.3797], ["Zn", "2a", 0, 0, 0.6202], ["Zn", "2b", 0, 0.5, 0.2413], ["Al", "2b", 0, 0.5, 0.7465]], "relaxed_in": "r²SCAN", "starting_structure": "a calculated one from the Alexandria database"}, "values": {"filled_shells": {"Ag 4d": {"electrons_per_atom": 9.8, "centre_eV": -5.32, "lower_mark_eV": -6.1, "upper_mark_eV": -4.6}, "Zn 3d": {"electrons_per_atom": 10.0, "centre_eV": -7.41, "lower_mark_eV": -7.7, "upper_mark_eV": -7.0}, "Al 3p": {"electrons_per_atom": 3.1, "centre_eV": -2.41, "lower_mark_eV": -6.3, "upper_mark_eV": -0.3}}, "states_at_the_fermi_level_per_eV_per_atom": 0.49, "mean_states_per_eV_per_atom_in_ranges_from_the_fermi_level": {"−1.5 to 0 eV": 0.43, "−0.3 to 0 eV": 0.51, "0 to 0.3 eV": 0.45, "0 to 1.5 eV": 0.37}, "shares_at_the_fermi_level_percent": {"Sr 4d": 33, "Al 3p": 26, "Ag 4d": 2, "Zn 3d": 1, "the rest": 38}, "states_at_the_fermi_level_per_eV_per_atom_of_its_element": {"Sr 4d": 0.82, "Ag 4d": 0.053, "Zn 3d": 0.009, "Al 3p": 0.63}}, "ground_state": {"method": "r²SCAN", "program": "our DFT code", "energy_above_hull_meV_per_atom": 50, "magnetic_order": "none"}, "notes_on_the_results": {"notes": ["Within 1.5 eV of the Fermi level the density of states, per eV and atom and averaged over about 0.1 eV, is highest (0.53) at −0.15 eV. Within 1.5 eV of the Fermi level it is lowest (0.28) at the upper end of that range."]}, "run_times": {"this_property": ["Our DFT code, r²SCAN single point with density of states, 2 runs (5 atoms, 9×9×9 k-mesh, 16×16×16 k-mesh for the density of states): 25 s each on 16 vCPUs (AMD EPYC).", "Of these, the runs added for the analysis of the shells (methods run: r²SCAN) used 6.7 vCPU-minutes.", "Of these, the runs added for the analysis of the Fermi level (methods run: r²SCAN) used 6.7 vCPU-minutes.", "A calculation may also rest on runs that weren't added for it."]}}